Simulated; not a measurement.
{"formula": "Pd7AuSb2", "space_group": "I4/mmm", "property": "Mössbauer parameters", "of": {"nucleus": "197Au"}, "method": {"name": "r²SCAN", "program": "dft", "known_error": "Those of linear gold(I) were 11 to 38% too small, and those of square-planar gold(III) up to 1.9 mm/s off, most of all where the measured one is near zero."}, "notes": ["Spin–orbit coupling is left out, which can move the gradients at and beside Au and Sb. In our tests it moved some heavy elements' by next to nothing, and Bi's in Bi₂Se₃ by over half."], "structure": {"cell": {"a": 4.016, "c": 21.978}, "sites": [["Pd", "2a", 0, 0, 0], ["Pd", "4d", 0, 0.5, 0.25], ["Pd", "8g", 0, 0.5, 0.091], ["Au", "2b", 0, 0, 0.5], ["Sb", "4e", 0, 0, 0.168]], "relaxed_in": "r²SCAN", "starting_structure": "a calculated one from the Alexandria database"}, "values": {"sites": {"Au": {"isomer_shift_mm_per_s": null, "quadrupole_splitting_mm_per_s": 0.16, "Vzz_1e21_V_per_m2": 1.5, "asymmetry": 0, "Vzz_axis": "along c"}}}, "ground_state": {"method": "r²SCAN", "program": "dft", "energy_above_hull_meV_per_atom": 71, "magnetic_order": "none"}, "notes_on_the_results": {"notes": ["The parameters are for atoms at rest. Velocities are for the γ ray of 77.3 keV. The splitting has the sign of eQVzz, for the ground level's tabulated quadrupole moment Q of +547 mb (Stone, IAEA, INDC(NDS)-0833, 2021).", "At Au the isomer shift comes out as +0.99 mm/s.", "By Löwdin's projections in the DFT code, Au's d orbitals hold 9.73 electrons, and dxy + dx²−y² − (dxz + dyz)/2 − dz² is 0.00, with z along the axis of Vzz. These counts move charge from anions to cations, so they compare only between sites with like neighbours, and to about 0.03 electron. A positive imbalance makes Vzz more positive, but uneven p orbitals, which aren't counted, often outweigh it.", "The isomer shift is against a source in Pt, from the density at the nucleus by a straight line that is fitted to the measured shifts of 12 sites. It misses those by nearly a fifth of their range, so the shift isn't given as a value."]}, "run_times": {"this_property": ["r²SCAN single point with electric field gradients (10 atoms, 2,304 k-points): 91 s on 4 vCPUs (Intel Xeon).", "r²SCAN single point with electric field gradients on a coarser k-mesh as a check (10 atoms, 1,024 k-points): 70 s on 4 vCPUs (Intel Xeon).", "r²SCAN single point (10 atoms, 576 k-points): 52 s on 4 vCPUs (Intel Xeon).", "Together these used 14 vCPU-minutes."]}}